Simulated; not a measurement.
{"formula": "Hf2Ni21B6", "space_group": "Fm-3m", "property": "plasma frequency and Fermi velocity", "method": {"name": "r²SCAN", "program": "The DFT code and BoltzTraP2 26.3.1", "known_error": "In our tests on 28 metals, its plasma frequencies missed the measured ones by 13% in the median and were mostly too high, most of all in the magnets Fe and FeSn, at 1.7 and 2.6 times the measured."}, "notes": ["BoltzTraP2 interpolated the bands from 1240 irreducible k-points. The sums over the Fermi surface are at 300 K, without spin–orbit coupling. The plasma frequency is Drude's, unscreened. All electrons are taken to have one mean free path λ, which isn't calculated. Correlations that make electrons heavier are left out."], "values": {"plasma_frequency_eV": 3.16, "rms_fermi_velocity_1e5_m_per_s": 2.37, "resistivity_times_mean_free_path_1e-16_ohm_m2": 12.9}, "structure": {"cell": {"a": 10.479}, "sites": [["Hf", "8c", 0.25, 0.25, 0.25], ["Ni", "4a", 0, 0, 0], ["Ni", "32f", 0.3858, 0.3858, 0.3858], ["Ni", "48h", 0, 0.1696, 0.1696], ["B", "24e", 0.2689, 0, 0]], "relaxed_in": "r²SCAN", "starting_structure": "a calculated one from the Materials Project"}, "ground_state": {"method": "r²SCAN", "program": "dft", "energy_above_hull_meV_per_atom": 0, "magnetic_order": "none"}, "notes_on_the_results": {"notes": ["On their own k-mesh, these sums have 0.68 states per eV and atom at the Fermi level."]}, "run_times": {"this_property": ["r²SCAN single point with band energies, 14 runs (29 atoms, 6×6×6 k-mesh): from 19 s (bands at 20 k-points) to 2.0 min (bands at 414 k-points) on 16 vCPUs (AMD EPYC), summing to 16 min.", "BoltzTraP2, band interpolation and Boltzmann transport, 6 runs (29 atoms): from 5 s (14 bands, 20 irreducible k-points) to 45 s (15 bands, 1,240 irreducible k-points) on 4 vCPUs (AMD EPYC), summing to 83 s.", "Together these used 4.3 vCPU-hours."]}}